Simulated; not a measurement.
{"material": "amorphous Ge₄₂Te₅₈", "family": "selector and phase-change alloys", "design": {"base": "Ge", "second": "Te", "second_percent": 58, "third": null, "third_percent": 0, "fourth": null, "fourth_percent": 0}, "nominal_atomic_percent": {"Ge": 42.0, "Te": 58.0}, "method": "One cell of this glass, which learned potentials quenched from the melt and DFT then relaxed. One cell's values scatter about the glass's. The melts were cooled under a load, which was chosen to bring six trial glasses near their measured densities. So fast a quench leaves more disorder than a real glass has, and the composition may really crystallise or unmix. VASP then calculated the cells in r²SCAN+rVV10 at one k-point, without spin. A learned potential proposes how the ions follow a strain or a field, and directions in which it slides are pinned. That can leave one cell's modulus a fifth too high. The moduli are Voigt's averages, an upper bound. Neighbours are counted within 0.4 Å of the sum of their covalent radii but not across four-membered rings, and their means are over the atoms. The mean bond length averages each kind of bond's median. The formation energy is from the elements' crystals and molecules, with no correction. The electrons' responses are plain r²SCAN's. The spectrum is of independent electrons on a finer mesh, with the empty bands raised by HSE06's shift. Tauc's line is fitted where α is 100,000 to 400,000 per cm. The index is at 1550 nm, from that spectrum alone. The index leaves out the defects' absorption, below the Tauc gap or under 0.25 eV in r²SCAN. A nearly gapless cell's index can be a fifth from the others'.", "check_against_measurements": {"summary": "Against measurements on chalcogenide films and glasses, this method's mean error, and its root-mean-square error in a change, were: density 3% low and 4% (32 cases, and 1 with no value); Young's modulus 14% low and 20% (32 cases); index 7% high and 11% (18 cases); dielectric constant κ 4% high and 24% (8 cases, and 2 with no value); Tauc gap 22% low and 29% (27 cases). Over amorphous materials of all sorts, they were 1% high and 2% for 50 bond lengths, and 1% high and 13% for 53 coordination numbers. Between like materials the Tauc gap did no better than predicting no change. There were too few cases to judge dielectric constant κ. No formation energy or thermal conductivity was compared.", "properties": {"density": {"bar": "met", "least_change_taken_as_resolved": "10%"}, "Young's modulus": {"bar": "missed, with an error in a change of 20%, against a bar of 13% and 44% for predicting no change", "least_change_taken_as_resolved": "22%"}, "refractive index": {"bar": "missed, with an error in a change of 11%, against a bar of 3.5% and 22% for predicting no change", "least_change_taken_as_resolved": "13%"}, "mean bond length": {"bar": "missed, with an error in a change of 2.7% among films, against a bar of 2% and 22% for predicting no change", "least_change_taken_as_resolved": "4%"}, "mean coordination number": {"bar": "missed, with an error in a change of 13% (15% among films), against a bar of 10% and 69% for predicting no change", "least_change_taken_as_resolved": "17%"}}, "failed": {"Tauc gap, between like materials": "an error in a change of 29%, against a bar of 9% and 24% for predicting no change"}}, "atoms_in_the_cell": {"Ge": 42, "Te": 58}, "density_g_per_cm3": 5.578, "youngs_modulus_gpa": 31.06, "mean_coordination": 2.78, "mean_bond_length_angstrom": 2.713, "formation_energy_ev_per_atom": 0.036, "refractive_index": 4.804, "bulk_modulus_gpa": 20.634, "shear_modulus_gpa": 12.433, "hse06_gap_between_levels_at_gamma_ev": 0.336, "failures": ["It gave no response to a field. Its gap in r²SCAN is under 0.25 eV, which is too narrow for a finite field."], "structure_from_the_learned_potential": {"cubic_cell_side_angstrom": 14.562, "positions_angstrom": {"Ge": [[7.709, 11.453, 2.875], [12.275, 3.757, 9.481], [10.494, 11.214, 9.772], [14.334, 10.606, 5.429], [13.883, 10.527, 11.977], [1.241, 8.13, 2.72], [10.003, 2.185, 1.762], [1.16, 4.974, 9.521], [13.804, 13.08, 5.575], [2.742, 8.991, 13.875], [8.805, 6.255, 5.943], [7.33, 12.426, 6.914], [7.311, 1.674, 9.238], [10.94, 11.314, 5.917], [11.97, 7.709, 12.409], [2.858, 10.164, 10.336], [10.788, 0.211, 7.575], [10.534, 11.321, 13.34], [4.299, 9.526, 8.281], [3.893, 3.25, 7.863], [2.884, 5.656, 0.138], [4.041, 13.849, 9.261], [0.14, 1.755, 3.71], [1.48, 2.141, 0.263], [0.762, 7.548, 6.812], [9.421, 4.627, 2.473], [5.02, 3.184, 1.893], [3.83, 6.398, 10.871], [10.639, 4.573, 13.231], [12.428, 7.604, 4.046], [4.224, 13.054, 12.989], [3.231, 0.092, 5.262], [8.053, 8.021, 4.414], [0.317, 1.716, 7.39], [6.95, 5.7, 9.006], [9.957, 4.211, 8.935], [7.851, 1.344, 0.782], [9.699, 8.099, 0.758], [3.003, 11.613, 2.216], [11.025, 0.423, 3.31], [1.775, 13.071, 12.974], [10.27, 0.778, 11.481]], "Te": [[2.144, 9.704, 5.965], [10.696, 4.887, 4.852], [5.209, 0.684, 7.24], [4.648, 10.585, 12.288], [9.413, 13.76, 5.008], [14.303, 3.374, 1.761], [2.913, 6.126, 7.772], [9.769, 9.75, 3.542], [11.393, 5.942, 1.118], [9.243, 7.412, 12.489], [3.774, 8.983, 2.192], [1.434, 8.255, 11.361], [5.219, 3.887, 10.137], [4.817, 6.863, 13.494], [8.64, 10.172, 11.903], [8.977, 10.272, 7.468], [8.894, 13.912, 9.419], [7.324, 6.866, 2.149], [12.379, 9.127, 10.143], [12.444, 12.542, 7.998], [5.803, 8.572, 5.648], [5.23, 12.418, 0.782], [12.507, 1.656, 5.13], [8.83, 2.681, 7.19], [7.906, 14.164, 13.334], [3.537, 5.153, 2.581], [5.274, 0.405, 11.574], [8.822, 3.296, 11.121], [2.061, 2.612, 5.298], [0.203, 0.544, 13.192], [13.785, 4.651, 7.592], [0.658, 7.064, 0.332], [12.569, 1.214, 9.703], [6.461, 0.201, 2.751], [12.054, 12.81, 11.929], [3.483, 1.055, 1.554], [5.792, 11.709, 9.031], [12.55, 8.908, 6.482], [5.755, 11.342, 4.895], [12.876, 5.017, 11.697], [1.445, 13.626, 7.042], [12.528, 13.46, 1.789], [0.594, 13.887, 2.887], [12.06, 9.615, 14.482], [1.958, 2.264, 9.466], [6.299, 5.507, 6.348], [1.113, 12.244, 10.546], [2.389, 3.771, 13.049], [5.899, 7.997, 10.015], [1.098, 11.292, 0.159], [6.62, 9.529, 1.148], [6.608, 3.46, 14.399], [0.321, 6.267, 4.399], [9.814, 6.801, 8.313], [6.501, 2.722, 4.002], [11.392, 2.129, 14.105], [13.853, 9.91, 2.913], [9.566, 12.741, 0.736]]}}, "structure_relaxed_by_dft": {"cubic_cell_side_angstrom": 14.599, "positions_angstrom": {"Ge": [[7.674, 11.5, 2.897], [12.341, 3.687, 9.565], [10.484, 11.198, 9.835], [14.372, 10.726, 5.389], [13.938, 10.516, 11.937], [1.271, 8.162, 2.797], [9.917, 2.193, 1.839], [1.196, 5.068, 9.541], [13.794, 13.217, 5.642], [2.708, 9.037, 13.848], [8.892, 6.263, 5.95], [7.398, 12.41, 6.942], [7.343, 1.676, 9.389], [10.906, 11.274, 5.971], [12.134, 7.616, 12.43], [2.787, 10.212, 10.262], [10.8, 0.166, 7.64], [10.559, 11.312, 13.33], [4.325, 9.533, 8.245], [3.881, 3.206, 7.895], [2.936, 5.758, 0.164], [4.028, 13.831, 9.275], [0.172, 1.816, 3.794], [1.495, 2.178, 0.288], [0.755, 7.633, 6.767], [9.472, 4.648, 2.485], [4.991, 3.184, 1.959], [3.763, 6.431, 10.874], [10.702, 4.594, 13.299], [12.402, 7.666, 4.016], [4.175, 13.137, 12.935], [3.216, 0.16, 5.322], [8.09, 7.998, 4.377], [0.286, 1.756, 7.462], [6.979, 5.698, 9.021], [10.016, 4.186, 9.041], [7.814, 1.373, 0.771], [9.769, 8.042, 0.677], [3.045, 11.703, 2.123], [11.024, 0.485, 3.401], [1.72, 13.169, 12.966], [10.343, 0.669, 11.563]], "Te": [[2.138, 9.764, 5.95], [10.723, 4.774, 4.861], [5.192, 0.722, 7.303], [4.571, 10.654, 12.199], [9.321, 13.871, 5.053], [14.312, 3.373, 1.79], [2.868, 6.25, 7.699], [9.75, 9.851, 3.598], [11.485, 5.913, 1.092], [9.361, 7.294, 12.549], [3.913, 9.068, 2.156], [1.38, 8.268, 11.344], [5.248, 3.914, 10.133], [4.837, 6.923, 13.428], [8.641, 10.119, 11.939], [8.983, 10.25, 7.56], [8.913, 13.956, 9.506], [7.482, 6.755, 2.09], [12.389, 9.115, 10.152], [12.416, 12.524, 8.042], [5.843, 8.507, 5.664], [5.251, 12.511, 0.631], [12.543, 1.787, 5.176], [8.871, 2.651, 7.284], [8.065, 14.246, 13.327], [3.553, 5.212, 2.62], [5.276, 0.41, 11.504], [8.815, 3.286, 11.206], [2.099, 2.711, 5.379], [0.219, 0.666, 13.154], [13.784, 4.746, 7.7], [0.677, 7.121, 0.369], [12.681, 1.114, 9.584], [6.494, 0.095, 2.714], [12.123, 12.829, 11.944], [3.464, 1.029, 1.626], [5.831, 11.744, 9.044], [12.58, 9.023, 6.48], [5.794, 11.305, 4.972], [13.067, 4.632, 11.876], [1.399, 13.738, 7.128], [12.572, 13.626, 1.791], [0.559, 13.939, 2.993], [12.157, 9.6, 14.397], [1.907, 2.348, 9.546], [6.376, 5.432, 6.348], [1.09, 12.35, 10.507], [2.427, 3.838, 13.139], [5.876, 8.028, 10.029], [1.097, 11.354, 0.134], [6.647, 9.542, 1.156], [6.501, 3.438, 14.401], [0.203, 6.26, 4.409], [9.97, 6.751, 8.304], [6.547, 2.641, 4.0], [11.337, 2.173, 14.232], [13.842, 9.918, 2.904], [9.635, 12.795, 0.681]]}}, "run_times": ["melt and quench on a learned NEP in LAMMPS, and an anneal on PET-MAD-S 1.6, 6 runs (100 atoms): 656 to 902 s each on 4 vCPUs (Intel Xeon).", "r²SCAN+rVV10 relaxation in VASP, 6 runs (100 atoms): 395 to 958 s each on 16 vCPUs (AMD EPYC, Intel Xeon).", "r²SCAN response to a field in VASP (100 atoms): 2,610 s on 16 vCPUs (AMD EPYC).", "r²SCAN+rVV10 force constants in VASP (100 atoms): 658 s on 16 vCPUs (Intel Xeon).", "r²SCAN+rVV10 elastic constants in VASP, 6 runs (100 atoms): 773 to 1,177 s each on 16 vCPUs (AMD EPYC, Intel Xeon).", "HSE06 levels in VASP, 4 runs (100 atoms): 123 to 243 s each on 16 vCPUs (AMD EPYC, Intel Xeon).", "r²SCAN optical spectrum in VASP, 4 runs (100 atoms): 327 to 457 s each on 16 vCPUs (AMD EPYC, Intel Xeon).", "r²SCAN response to a field in VASP, with no result, 3 runs: 69 to 143 s each on 16 vCPUs (AMD EPYC, Intel Xeon)."]}